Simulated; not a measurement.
{"material": "Ge/Si₀.₁₅₆₂₅Ge₀.₇₅Sn₀.₀₉₃₇₅ on Ge(001)", "family": "junctions of silicon, germanium and tin", "design": {"substrate": "Ge", "face": "001", "first": "Ge", "second": "Si0.15625Ge0.75Sn0.09375"}, "junction": "Ge/Si₀.₁₅₆₂₅Ge₀.₇₅Sn₀.₀₉₃₇₅ on Ge(001)", "substrate": "Ge", "face": "001", "method": "VASP. Each layer is strained to the substrate's lattice and relaxed in r²SCAN+rVV10. Its band edges are HSE06's, plus the shift that spin–orbit coupling gives the valence edge in r²SCAN. A superlattice of the two, relaxed in r²SCAN, lines them up. An alloy's conduction edge is the centre of its lowest unfolded valley. Its valence edge comes from the centre of its cell's three top levels, split again by the standard three-band formula, with its parents' calculated splitting under this strain and the cell's own strength of spin–orbit coupling.", "check_against_measurements": {"summary": "Against 19 measured junctions on (001), the barrier for holes missed by 0.10 eV on average, which passed narrowly. Most were measured by only one laboratory each, 17 have pure silicon as one side, and only three differ in tin, by up to 10%. The four barriers for electrons all join silicon to alloys with at most 35% germanium, so those in germanium-rich or tin alloys are unchecked, as are junctions of germanium with its tin alloys, the (110) face and the gaps.", "properties": {"barrier for holes": {"bar": "met", "least_change_taken_as_resolved": "0.2 eV"}, "barrier for electrons": {"bar": "missed, with only four measured junctions against the six needed, though those were 0.05 eV off on average", "least_change_taken_as_resolved": "0.2 eV"}}}, "limits": "The atoms are at rest and the interfaces abrupt. Each layer is taken as coherent and uniform, whether or not it could be grown so. This method's gaps are mostly too small, by up to about 0.3 eV in cubic III–V compounds, 0.5 in cubic II–VI ones and 0.9 in ZnO, so it can close a narrow gap that is really open. Against the centre of the top levels in cells of 256 atoms, in r²SCAN without spin–orbit coupling, an alloy's valence edge was mostly within 0.04 eV, but up to 0.12 too low in alloys of very unlike anions, whose highest, partly localised level lay up to 0.18 above it. The small cell also mixes the valleys, so the conduction edge can lie 0.3 eV above the cell's lowest level, and is then uncertain by about 0.1.", "definition": "A barrier is the step in energy that a carrier meets in passing from the first layer into the second, as the mean of the superlattice's two interfaces. For electrons it is the second layer's conduction edge less the first's, and for holes the first layer's valence edge less the second's.", "barriers_eV": {"HSE06": {"electrons": 0.023, "holes": -0.045}, "HSE06 with spin–orbit coupling": {"electrons": 0.023, "holes": -0.052}}, "alignment_as_calculated": "of type II, with electrons in the first layer and holes in the second, whose edges lie 0.66 eV apart, though its smaller barrier is near enough to zero for the method's error to change the type", "first_layer": {"material": "Ge", "cell": "four atoms", "unstrained_a_by_Vegards_law_A": 5.65, "mean_strain_in_plane_percent": 0.0, "strain_along_growth_axis_percent": 0.0, "mean_tensile_stress_in_plane_GPa": -0.0, "mean_bond_lengths_A": {"Ge–Ge": 2.447}, "band_gap_eV": {"HSE06": 0.812, "HSE06 with spin–orbit coupling": 0.716}, "HSE06_valleys_above_conduction_edge_eV": {"L": [-0.0, -0.0, 0.0, 0.0], "Γ": [0.09], "Δ": [0.24, 0.24, 0.24], "X": [0.44, 0.44, 0.44]}, "r2SCAN_splitting_of_top_two_valence_bands_eV": 0.0, "structure_before_relaxing": {"cell_A": [[3.995, 0.0, 0.0], [0.0, 3.995, 0.0], [0.0, 0.0, 5.65]], "symbols": ["Ge", "Ge", "Ge", "Ge"], "positions_A": [[0.0, 0.0, 0.706], [1.998, 0.0, 2.119], [1.998, 1.998, 3.531], [0.0, 1.998, 4.944]]}, "structure_after_relaxing": {"cell_A": [[3.995, 0.0, 0.0], [0.0, 3.995, 0.0], [0.0, 0.0, 5.65]], "symbols": ["Ge", "Ge", "Ge", "Ge"], "positions_A": [[0.0, 0.0, 0.706], [1.998, 0.0, 2.119], [1.998, 1.998, 3.531], [0.0, 1.998, 4.944]]}}, "second_layer": {"material": "Si0.15625Ge0.75Sn0.09375", "cell": "one special quasirandom structure of 32 atoms", "unstrained_a_by_Vegards_law_A": 5.699, "mean_strain_in_plane_percent": -0.86, "strain_along_growth_axis_percent": 0.6, "mean_tensile_stress_in_plane_GPa": -1.2, "mean_bond_lengths_A": {"Ge–Ge": 2.449, "Ge–Sn": 2.57, "Si–Ge": 2.411, "Si–Si": 2.379, "Si–Sn": 2.534, "Sn–Sn": 2.697}, "band_gap_eV": {"HSE06": 0.79, "HSE06 with spin–orbit coupling": 0.687}, "HSE06_valleys_above_conduction_edge_eV": {"L": [0.0, 0.0, 0.01, 0.0], "Δ": [0.06, 0.05, 0.14], "X": [0.15, 0.13, 0.22], "Γ": [0.27]}, "splitting_of_top_two_valence_bands_from_its_parents_under_this_strain_eV": 0.073, "small_cells_own_highest_level_above_the_valence_edge_eV": 0.034, "structure_before_relaxing": {"cell_A": [[7.99, 0.0, 0.0], [0.0, 7.99, 0.0], [0.0, 0.0, 11.491]], "symbols": ["Ge", "Ge", "Ge", "Ge", "Ge", "Ge", "Ge", "Ge", "Si", "Ge", "Sn", "Ge", "Ge", "Ge", "Ge", "Ge", "Ge", "Si", "Si", "Sn", "Ge", "Si", "Ge", "Ge", "Ge", "Ge", "Si", "Ge", "Sn", "Ge", "Ge", "Ge"], "positions_A": [[0.0, 0.0, 0.718], [1.998, 0.0, 2.155], [1.998, 1.998, 3.591], [0.0, 1.998, 5.027], [0.0, 0.0, 6.464], [1.998, 0.0, 7.9], [1.998, 1.998, 9.336], [0.0, 1.998, 10.773], [0.0, 3.995, 0.718], [1.998, 3.995, 2.155], [1.998, 5.993, 3.591], [0.0, 5.993, 5.027], [0.0, 3.995, 6.464], [1.998, 3.995, 7.9], [1.998, 5.993, 9.336], [0.0, 5.993, 10.773], [3.995, 0.0, 0.718], [5.993, 0.0, 2.155], [5.993, 1.998, 3.591], [3.995, 1.998, 5.027], [3.995, 0.0, 6.464], [5.993, 0.0, 7.9], [5.993, 1.998, 9.336], [3.995, 1.998, 10.773], [3.995, 3.995, 0.718], [5.993, 3.995, 2.155], [5.993, 5.993, 3.591], [3.995, 5.993, 5.027], [3.995, 3.995, 6.464], [5.993, 3.995, 7.9], [5.993, 5.993, 9.336], [3.995, 5.993, 10.773]]}, "structure_after_relaxing": {"cell_A": [[7.99, 0.0, 0.0], [0.0, 7.99, 0.0], [0.0, 0.0, 11.466]], "symbols": ["Ge", "Ge", "Ge", "Ge", "Ge", "Ge", "Ge", "Ge", "Si", "Ge", "Sn", "Ge", "Ge", "Ge", "Ge", "Ge", "Ge", "Si", "Si", "Sn", "Ge", "Si", "Ge", "Ge", "Ge", "Ge", "Si", "Ge", "Sn", "Ge", "Ge", "Ge"], "positions_A": [[-0.05, -0.006, 0.706], [1.97, 0.062, 2.026], [1.882, 1.985, 3.469], [-0.042, 1.987, 4.983], [-0.05, 0.015, 6.48], [1.977, -0.018, 7.901], [1.974, 1.979, 9.356], [-0.03, 1.999, 10.783], [-0.027, 3.996, 0.678], [1.956, 3.933, 2.023], [1.988, 6.006, 3.575], [-0.116, 6.0, 5.076], [-0.038, 3.977, 6.458], [1.885, 4.006, 7.972], [1.959, 6.006, 9.376], [-0.016, 5.986, 10.8], [4.05, 0.014, 0.728], [6.033, -0.009, 2.153], [6.098, 1.967, 3.453], [4.018, 1.913, 4.898], [4.048, -0.053, 6.559], [6.016, -0.001, 7.931], [6.015, 1.954, 9.326], [4.024, 1.987, 10.734], [4.025, 3.979, 0.697], [6.04, 4.016, 2.148], [6.026, 6.037, 3.548], [4.134, 6.093, 4.996], [4.009, 4.061, 6.529], [6.087, 3.987, 8.003], [6.029, 6.027, 9.342], [4.009, 6.0, 10.755]]}}, "superlattice_before_relaxing": {"cell_A": [[7.99, 0.0, 0.0], [0.0, 7.99, 0.0], [0.0, 0.0, 34.15]], "symbols": ["Ge", "Ge", "Ge", "Ge", "Ge", "Ge", "Ge", "Ge", "Ge", "Ge", "Ge", "Ge", "Ge", "Ge", "Ge", "Ge", "Ge", "Ge", "Ge", "Ge", "Ge", "Ge", "Ge", "Ge", "Ge", "Ge", "Ge", "Ge", "Ge", "Ge", "Ge", "Ge", "Ge", "Ge", "Ge", "Ge", "Ge", "Ge", "Ge", "Ge", "Ge", "Ge", "Ge", "Ge", "Ge", "Ge", "Ge", "Ge", "Ge", "Ge", "Ge", "Ge", "Ge", "Ge", "Ge", "Ge", "Si", "Ge", "Sn", "Ge", "Ge", "Ge", "Ge", "Ge", "Ge", "Si", "Si", "Sn", "Ge", "Si", "Ge", "Ge", "Ge", "Ge", "Si", "Ge", "Sn", "Ge", "Ge", "Ge", "Ge", "Ge", "Ge", "Ge", "Si", "Ge", "Sn", "Ge", "Ge", "Si", "Si", "Sn", "Ge", "Ge", "Si", "Ge"], "positions_A": [[7.99, 7.99, 0.706], [1.998, 7.99, 2.119], [1.998, 1.998, 3.531], [7.99, 1.998, 4.944], [7.99, 7.99, 6.356], [1.998, 7.99, 7.769], [1.998, 1.998, 9.181], [7.99, 1.998, 10.594], [7.99, 7.99, 12.006], [1.998, 7.99, 13.419], [1.998, 1.998, 14.831], [7.99, 1.998, 16.244], [7.99, 3.995, 0.706], [1.998, 3.995, 2.119], [1.998, 5.993, 3.531], [7.99, 5.993, 4.944], [7.99, 3.995, 6.356], [1.998, 3.995, 7.769], [1.998, 5.993, 9.181], [7.99, 5.993, 10.594], [7.99, 3.995, 12.006], [1.998, 3.995, 13.419], [1.998, 5.993, 14.831], [7.99, 5.993, 16.244], [3.995, 7.99, 0.706], [5.993, 7.99, 2.119], [5.993, 1.998, 3.531], [3.995, 1.998, 4.944], [3.995, 7.99, 6.356], [5.993, 7.99, 7.769], [5.993, 1.998, 9.181], [3.995, 1.998, 10.594], [3.995, 7.99, 12.006], [5.993, 7.99, 13.419], [5.993, 1.998, 14.831], [3.995, 1.998, 16.244], [3.995, 3.995, 0.706], [5.993, 3.995, 2.119], [5.993, 5.993, 3.531], [3.995, 5.993, 4.944], [3.995, 3.995, 6.356], [5.993, 3.995, 7.769], [5.993, 5.993, 9.181], [3.995, 5.993, 10.594], [3.995, 3.995, 12.006], [5.993, 3.995, 13.419], [5.993, 5.993, 14.831], [3.995, 5.993, 16.244], [7.941, 7.985, 17.656], [1.97, 0.062, 18.976], [1.882, 1.985, 20.419], [7.948, 1.987, 21.933], [7.94, 0.015, 23.43], [1.977, 7.972, 24.851], [1.974, 1.979, 26.306], [7.96, 1.999, 27.733], [7.964, 3.996, 17.628], [1.956, 3.933, 18.973], [1.988, 6.006, 20.525], [7.874, 6.0, 22.026], [7.952, 3.977, 23.408], [1.885, 4.006, 24.922], [1.959, 6.006, 26.326], [7.974, 5.986, 27.75], [4.05, 0.014, 17.678], [6.033, 7.981, 19.103], [6.098, 1.967, 20.403], [4.018, 1.913, 21.848], [4.048, 7.937, 23.509], [6.016, 7.99, 24.881], [6.015, 1.954, 26.276], [4.024, 1.987, 27.684], [4.025, 3.979, 17.647], [6.04, 4.016, 19.098], [6.026, 6.037, 20.498], [4.134, 6.093, 21.946], [4.009, 4.061, 23.479], [6.087, 3.987, 24.953], [6.029, 6.027, 26.292], [4.009, 6.0, 27.705], [7.941, 7.985, 29.122], [1.97, 0.062, 30.442], [1.882, 1.985, 31.886], [7.948, 1.987, 33.4], [7.964, 3.996, 29.095], [1.956, 3.933, 30.44], [1.988, 6.006, 31.992], [7.874, 6.0, 33.493], [4.05, 0.014, 29.144], [6.033, 7.981, 30.569], [6.098, 1.967, 31.869], [4.018, 1.913, 33.314], [4.025, 3.979, 29.113], [6.04, 4.016, 30.565], [6.026, 6.037, 31.964], [4.134, 6.093, 33.412]]}, "superlattice_after_relaxing": {"cell_A": [[7.99, 0.0, 0.0], [0.0, 7.99, 0.0], [0.0, 0.0, 34.15]], "symbols": ["Ge", "Ge", "Ge", "Ge", "Ge", "Ge", "Ge", "Ge", "Ge", "Ge", "Ge", "Ge", "Ge", "Ge", "Ge", "Ge", "Ge", "Ge", "Ge", "Ge", "Ge", "Ge", "Ge", "Ge", "Ge", "Ge", "Ge", "Ge", "Ge", "Ge", "Ge", "Ge", "Ge", "Ge", "Ge", "Ge", "Ge", "Ge", "Ge", "Ge", "Ge", "Ge", "Ge", "Ge", "Ge", "Ge", "Ge", "Ge", "Ge", "Ge", "Ge", "Ge", "Ge", "Ge", "Ge", "Ge", "Si", "Ge", "Sn", "Ge", "Ge", "Ge", "Ge", "Ge", "Ge", "Si", "Si", "Sn", "Ge", "Si", "Ge", "Ge", "Ge", "Ge", "Si", "Ge", "Sn", "Ge", "Ge", "Ge", "Ge", "Ge", "Ge", "Ge", "Si", "Ge", "Sn", "Ge", "Ge", "Si", "Si", "Sn", "Ge", "Ge", "Si", "Ge"], "positions_A": [[7.96, 8.009, 0.663], [1.977, 7.97, 2.086], [1.997, 1.999, 3.489], [8.009, 1.998, 4.944], [7.999, 7.999, 6.369], [2.002, 7.992, 7.776], [2.002, 1.996, 9.19], [7.995, 1.999, 10.606], [7.998, 7.988, 12.019], [1.997, 7.995, 13.454], [1.999, 2.003, 14.878], [7.952, 2.035, 16.251], [7.95, 3.976, 0.659], [1.974, 4.016, 2.081], [1.968, 5.991, 3.529], [7.996, 5.992, 4.979], [7.998, 3.987, 6.373], [2.004, 3.995, 7.78], [2.0, 5.996, 9.185], [7.997, 5.994, 10.6], [8.002, 4.0, 12.019], [2.01, 3.994, 13.445], [2.01, 5.991, 14.864], [7.976, 5.955, 16.238], [4.023, 7.925, 0.747], [6.012, 8.0, 2.148], [5.997, 1.995, 3.564], [3.979, 1.998, 4.938], [3.988, 7.988, 6.35], [5.99, 7.995, 7.769], [5.99, 1.996, 9.193], [3.992, 1.993, 10.605], [3.99, 7.991, 12.026], [5.997, 7.984, 13.422], [5.996, 2.011, 14.799], [4.038, 1.996, 16.249], [4.035, 4.062, 0.764], [6.018, 3.986, 2.162], [6.023, 5.996, 3.552], [3.99, 5.993, 4.925], [3.989, 3.998, 6.351], [5.988, 3.992, 7.773], [5.993, 5.995, 9.187], [3.99, 5.999, 10.601], [3.986, 3.997, 12.002], [5.983, 4.004, 13.398], [5.982, 5.982, 14.83], [4.012, 5.998, 16.287], [7.932, 7.98, 17.603], [1.954, 0.062, 18.953], [1.87, 1.977, 20.413], [7.948, 1.985, 21.937], [7.94, 0.014, 23.428], [1.977, 7.973, 24.843], [1.97, 1.975, 26.299], [7.959, 1.984, 27.735], [7.965, 4.005, 17.637], [1.951, 3.934, 18.987], [1.985, 6.016, 20.522], [7.877, 6.001, 22.029], [7.952, 3.976, 23.407], [1.884, 4.005, 24.918], [1.956, 6.01, 26.318], [7.972, 5.997, 27.747], [4.061, 0.021, 17.699], [6.051, 7.979, 19.099], [6.109, 1.964, 20.401], [4.017, 1.91, 21.83], [4.047, 7.943, 23.501], [6.014, 7.99, 24.871], [6.017, 1.946, 26.27], [4.022, 1.983, 27.667], [4.026, 3.978, 17.681], [6.047, 4.02, 19.111], [6.035, 6.041, 20.5], [4.136, 6.099, 21.939], [4.007, 4.06, 23.468], [6.085, 3.984, 24.95], [6.029, 6.032, 26.282], [4.008, 6.001, 27.687], [7.942, 7.981, 29.156], [1.996, 0.062, 30.464], [1.91, 2.015, 31.871], [7.951, 1.995, 33.337], [7.957, 3.995, 29.069], [1.953, 3.934, 30.396], [2.006, 5.975, 31.978], [7.867, 5.995, 33.433], [4.045, 0.012, 29.126], [5.999, 7.976, 30.577], [6.074, 1.979, 31.855], [4.022, 2.007, 33.356], [4.025, 3.978, 29.083], [6.035, 4.011, 30.534], [5.997, 6.011, 31.949], [4.128, 5.984, 33.448]]}, "run_times": ["r²SCAN+rVV10 relaxation of a strained layer in VASP, 2 runs (4 to 32 atoms): 76 to 1,731 s each on 16 vCPUs (Intel Xeon).", "r²SCAN and HSE06 levels of a strained layer in VASP, 2 runs (4 to 32 atoms): 237 to 2,356 s each on 16 vCPUs (Intel Xeon).", "r²SCAN levels of a strained layer, without and with spin–orbit coupling, in VASP, 2 runs (4 to 32 atoms): 44 to 508 s each on 16 vCPUs (AMD EPYC).", "r²SCAN relaxation of the superlattice in VASP (96 atoms): 1,687 s on 60 vCPUs (AMD EPYC)."]}